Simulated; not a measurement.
{"material": "amorphous SiO₂/largely crystalline HfO₂ with an oxide layer of 75% Ge and 25% Be", "family": "dipole layers between amorphous silica and largely crystalline hafnia", "design": {"dopant": "Ge", "codopant": "Be", "share": 25}, "added_cations_1e14_per_cm2": {"Be": 1.81, "Ge": 5.44}, "method": "Learned potentials made this structure. NEP89 quenched the two films, and PET-MAD relaxed them, and then, with every mass set to 25 u, melted the middle of the stack at 5000 K, held it at 3200 K for 4.5 ps, cooled it to 1400 K in 9 ps and then to 100 K, and relaxed it. r²SCAN at 500 eV (PAW, Γ point, dipole correction) then relaxed it for up to 12 steps, towards 0.12 eV/Å. Atoms tagged 0 stayed where the potentials put them, and those tagged 2 moved as one body. The undoped stacks' and crystalline oxides' values were calculated beforehand in the DFT code, with the same PAW files. A threshold shift is the vacuum step of a blank, which is the same stack with a layer of HfO₂, less this stack's.", "check_against_measurements": "This method missed its check: for six elements, differences between mean shifts were 0.32 V off, where 0.25 was allowed and predicting no change gives 0.44. That supports a large change's direction, and not its size. The other quantities are unchecked. No measured shift was compared for Be. No measured shift was compared for Ge.", "limits": "There is no silicon channel, gate metal or fixed charge, and the layer was put at the interface by hand. The potentials have no explicit long-range electrostatics. PET-MAD's energies favour large dipoles more than r²SCAN's do, so it probably exaggerates differences between layers. The slab's free faces can set its gap. The melt's height is fixed by an assumed volume for each oxide, which the added thickness mostly repeats.", "note": "This is one small glass. Its step scatters from glass to glass by 0.6 to 1.2 V, depending on the layer, so only the mean of many is a prediction. A state's shares are as the DFT code divides it among the atoms, and another division would give other shares.", "zero_of_the_shifts": "The blank only adds HfO₂ to HfO₂, which should shift nothing, yet its vacuum step lies 0.26 ± 0.05 V from that of the stack with no layer, for an unknown cause. So the zero of these shifts is unsure by about that much, and those from the blank were mostly more negative than the measured ones. This layer's mean shift is negative from the blank and positive from the stack with no layer, so the calculation doesn't show which way it moves a threshold.", "threshold_shift_of_all_cells_V": {"mean": -0.013, "standard_error": 0.083, "cells": 125, "mean_from_the_stack_with_no_layer": 0.26}, "r2SCAN": {"vacuum_step_hafnia_less_silica_eV": -0.335, "slab_gap_eV": 3.854, "highest_filled_state_shares": {"O": 0.95, "Si": 0.0, "Hf": 0.05, "Ge": 0.0, "Be": 0.0}, "lowest_empty_state_shares": {"O": 0.59, "Si": 0.03, "Hf": 0.15, "Ge": 0.23, "Be": 0.01}, "threshold_shift_V": -1.083, "largest_force_left_eV_per_angstrom": 0.057, "dopants": {"Be": {"effective_coordination_number": 3.87, "oxygen_bond_angstrom": 1.641, "share_of_its_oxygens_on_Si": 0.38, "share_of_its_oxygens_on_Hf": 0.75}, "Ge": {"effective_coordination_number": 4.4, "oxygen_bond_angstrom": 1.797, "share_of_its_oxygens_on_Si": 0.2, "share_of_its_oxygens_on_Hf": 0.76}}, "Si_O_Si_bridges": 42, "oxygens_on_one_Si": 12, "O_O_bonds": 0}, "structure_from_the_learned_potentials": {"cell_angstrom": [10.5, 10.5, 29.0], "elements": "O O O O O O Si O O O O O Si Si O O Si O O Si O O Si Si O O O Si O Si Si O O O O O Si O O O Si O O Si Si Si O Si Si Si Si Si O O Si Si O O O O O Si O O Si O O O O O O O Hf O Hf Hf O Hf Hf Hf O Hf O O O O O O O Hf Hf O Hf Hf O O O O Hf O O O Hf O O O O Hf O O O O O Hf O O O Hf Hf Hf O Hf O O O Hf Hf O O O O O O O O O O Hf Hf O O O Hf O O O O O O Ge O O O O Ge Ge O O Ge Be O Ge O O Be Ge", "tags": "1101110100001111010000111111010101100110101000101111100111111001100000012111212122221221212121112122112121121112211121111222212211221222212111221111111111111111111111", "positions_angstrom": [[3.755, 6.803, 11.878], [1.597, 0.027, 12.366], [5.738, 10.232, 6.409], [6.647, 9.356, 12.96], [6.389, 1.933, 11.731], [5.01, 2.519, 9.6], [6.43, 6.566, 7.637], [0.341, 5.728, 11.831], [1.25, 0.537, 7.522], [0.655, 1.933, 5.402], [3.642, 8.702, 6.847], [6.142, 5.999, 9.159], [0.892, 4.394, 12.537], [3.821, 7.883, 10.65], [10.052, 1.356, 9.22], [8.953, 0.492, 12.698], [0.728, 7.141, 8.038], [2.312, 1.973, 9.472], [9.621, 7.134, 5.491], [8.644, 1.46, 8.376], [10.139, 5.967, 7.796], [3.02, 0.403, 5.729], [7.162, 5.83, 10.463], [3.496, 3.534, 13.594], [7.943, 9.037, 11.056], [0.149, 4.212, 14.017], [8.753, 6.328, 10.364], [3.144, 0.626, 12.466], [0.461, 9.756, 5.296], [8.335, 9.551, 12.579], [0.999, 1.764, 8.559], [5.141, 8.821, 10.856], [2.16, 6.698, 7.386], [0.808, 7.037, 9.63], [5.048, 3.897, 13.247], [4.944, 6.432, 6.923], [1.363, 0.512, 5.906], [7.647, 2.355, 9.301], [8.328, 1.439, 16.976], [7.773, 0.113, 8.15], [3.836, 1.371, 9.573], [8.379, 9.39, 5.98], [2.482, 4.533, 12.77], [7.14, 9.61, 7.037], [4.124, 10.233, 6.786], [3.674, 7.267, 7.558], [0.339, 2.994, 11.954], [10.28, 2.947, 6.386], [10.247, 6.849, 10.835], [6.506, 8.422, 11.55], [9.043, 7.981, 15.027], [3.432, 7.197, 13.457], [4.678, 9.62, 19.577], [0.056, 8.493, 7.443], [9.87, 8.713, 5.99], [6.47, 2.762, 10.33], [10.21, 6.791, 15.246], [0.037, 8.336, 11.536], [6.897, 4.279, 10.806], [1.489, 9.054, 16.0], [2.504, 8.799, 10.73], [9.252, 5.818, 6.439], [8.962, 2.128, 6.924], [6.607, 6.814, 11.642], [1.479, 8.942, 11.974], [9.746, 4.379, 5.795], [3.961, 7.389, 9.153], [6.796, 8.162, 7.7], [7.65, 5.815, 6.845], [4.055, 0.388, 8.28], [0.745, 3.134, 7.702], [3.868, 0.625, 11.018], [5.124, 6.846, 22.174], [6.073, 2.715, 17.612], [3.418, 10.061, 15.794], [5.741, 7.6, 16.029], [5.123, 2.962, 23.647], [2.027, 7.022, 16.394], [3.373, 4.258, 23.277], [0.061, 2.811, 19.522], [1.624, 2.963, 23.649], [6.874, 9.509, 23.274], [10.374, 0.48, 21.888], [6.873, 3.009, 21.692], [3.784, 8.262, 16.498], [5.126, 8.214, 23.645], [5.123, 0.155, 23.699], [2.814, 6.684, 18.106], [3.371, 3.008, 21.692], [9.65, 2.215, 13.379], [3.373, 9.509, 23.274], [10.279, 10.362, 17.973], [6.871, 4.258, 23.277], [6.567, 8.906, 19.625], [2.951, 6.325, 14.724], [5.253, 4.642, 19.496], [3.373, 0.481, 21.885], [8.746, 7.153, 20.1], [8.621, 6.845, 22.175], [10.377, 8.259, 21.688], [1.474, 7.273, 20.165], [6.179, 1.733, 14.682], [10.374, 9.506, 23.276], [1.588, 1.624, 20.076], [3.374, 5.731, 21.888], [7.605, 5.18, 18.648], [5.098, 1.73, 20.052], [1.623, 6.845, 22.172], [10.125, 1.493, 15.221], [9.378, 9.384, 15.747], [9.008, 4.0, 16.145], [8.624, 8.214, 23.646], [8.623, 0.155, 23.704], [3.259, 8.004, 19.522], [4.841, 7.862, 14.006], [10.258, 4.711, 19.305], [10.374, 3.006, 21.695], [6.404, 3.134, 19.449], [0.052, 8.615, 19.525], [6.262, 1.094, 16.57], [2.056, 9.592, 19.151], [5.124, 1.595, 22.174], [3.374, 8.258, 21.69], [1.623, 5.404, 23.7], [5.123, 5.405, 23.701], [2.043, 2.975, 16.678], [1.623, 1.595, 22.176], [8.625, 2.964, 23.649], [4.269, 0.582, 17.267], [3.023, 2.67, 18.245], [8.62, 5.404, 23.703], [6.872, 5.731, 21.887], [6.616, 7.745, 17.998], [6.877, 8.259, 21.689], [1.623, 8.213, 23.644], [6.876, 0.483, 21.886], [1.624, 0.154, 23.702], [3.412, 0.898, 19.202], [10.372, 4.259, 23.278], [10.177, 7.247, 18.02], [5.241, 7.129, 19.944], [3.235, 3.394, 15.161], [8.625, 1.596, 22.178], [10.371, 5.731, 21.889], [0.184, 2.568, 17.55], [8.691, 1.91, 19.691], [2.123, 8.182, 13.255], [8.048, 3.308, 13.394], [1.869, 0.942, 16.14], [0.273, 10.445, 16.19], [6.89, 10.455, 18.266], [9.006, 8.38, 13.45], [8.686, 9.658, 19.756], [3.946, 10.31, 13.667], [10.216, 5.028, 15.539], [6.398, 2.755, 13.309], [1.223, 4.986, 16.461], [5.644, 9.735, 15.515], [5.925, 6.0, 18.566], [9.434, 2.489, 16.496], [3.04, 2.122, 12.954], [8.611, 0.458, 18.48], [7.615, 7.377, 15.397], [5.326, 5.884, 16.918], [5.365, 9.451, 13.951], [9.191, 5.995, 18.869]]}, "structure_after_r2SCAN": {"cell_angstrom": [10.5, 10.5, 29.0], "elements": "O O O O O O Si O O O O O Si Si O O Si O O Si O O Si Si O O O Si O Si Si O O O O O Si O O O Si O O Si Si Si O Si Si Si Si Si O O Si Si O O O O O Si O O Si O O O O O O O Hf O Hf Hf O Hf Hf Hf O Hf O O O O O O O Hf Hf O Hf Hf O O O O Hf O O O Hf O O O O Hf O O O O O Hf O O O Hf Hf Hf O Hf O O O Hf Hf O O O O O O O O O O Hf Hf O O O Hf O O O O O O Ge O O O O Ge Ge O O Ge Be O Ge O O Be Ge", "tags": "1101110100001111010000111111010101100110101000101111100111111001100000012111212122221221212121112122112121121112211121111222212211221222212111221111111111111111111111", "positions_angstrom": [[3.626, 6.906, 11.866], [1.509, 0.184, 12.217], [5.738, 10.232, 6.409], [6.513, 9.502, 12.961], [6.299, 2.061, 11.738], [5.025, 2.562, 9.538], [6.43, 6.566, 7.637], [0.163, 5.936, 11.913], [1.25, 0.537, 7.522], [0.655, 1.933, 5.402], [3.642, 8.702, 6.847], [6.142, 5.999, 9.159], [0.707, 4.579, 12.569], [3.737, 7.949, 10.622], [10.053, 1.347, 9.211], [8.8, 0.678, 12.692], [0.728, 7.141, 8.038], [2.323, 2.007, 9.436], [9.621, 7.134, 5.491], [8.644, 1.46, 8.376], [10.139, 5.967, 7.796], [3.02, 0.403, 5.729], [7.133, 5.907, 10.475], [3.321, 3.692, 13.526], [7.813, 9.177, 11.058], [-0.019, 4.402, 14.053], [8.686, 6.47, 10.312], [3.042, 0.788, 12.386], [0.461, 9.756, 5.296], [8.188, 9.731, 12.57], [0.999, 1.764, 8.559], [5.055, 8.881, 10.841], [2.16, 6.698, 7.386], [0.778, 7.053, 9.635], [4.868, 4.09, 13.178], [4.944, 6.432, 6.923], [1.363, 0.512, 5.906], [7.656, 2.361, 9.317], [8.031, 1.773, 16.955], [7.773, 0.113, 8.15], [3.849, 1.415, 9.541], [8.379, 9.39, 5.98], [2.298, 4.699, 12.743], [7.14, 9.61, 7.037], [4.124, 10.233, 6.786], [3.674, 7.267, 7.558], [0.138, 3.2, 11.957], [10.28, 2.947, 6.386], [10.166, 6.993, 10.812], [6.406, 8.513, 11.575], [8.855, 8.213, 15.012], [3.297, 7.368, 13.426], [4.358, 9.98, 19.571], [0.056, 8.493, 7.443], [9.87, 8.713, 5.99], [6.465, 2.827, 10.31], [10.039, 7.046, 15.251], [-0.062, 8.51, 11.429], [6.921, 4.339, 10.792], [1.24, 9.314, 15.985], [2.43, 8.888, 10.636], [9.252, 5.818, 6.439], [8.962, 2.128, 6.924], [6.548, 6.898, 11.638], [1.39, 9.094, 11.867], [9.746, 4.379, 5.795], [3.961, 7.389, 9.153], [6.796, 8.162, 7.7], [7.65, 5.815, 6.845], [4.055, 0.388, 8.28], [0.745, 3.134, 7.702], [3.863, 0.699, 10.995], [4.751, 7.273, 22.158], [5.76, 3.042, 17.578], [3.17, 10.336, 15.752], [5.543, 7.864, 15.992], [4.75, 3.389, 23.631], [1.832, 7.288, 16.31], [3.0, 4.685, 23.261], [-0.279, 3.214, 19.498], [1.251, 3.39, 23.634], [6.502, 9.936, 23.259], [10.001, 0.906, 21.873], [6.501, 3.435, 21.677], [3.547, 8.502, 16.331], [4.753, 8.641, 23.629], [4.75, 0.582, 23.683], [2.495, 7.095, 18.086], [2.999, 3.434, 21.676], [9.438, 2.42, 13.374], [3.001, 9.936, 23.259], [9.95, 10.664, 17.943], [6.498, 4.685, 23.261], [6.251, 9.264, 19.602], [2.791, 6.501, 14.676], [4.888, 4.984, 19.475], [3.001, 0.907, 21.869], [8.353, 7.542, 20.081], [8.249, 7.272, 22.159], [10.004, 8.686, 21.673], [1.111, 7.673, 20.14], [5.935, 1.948, 14.641], [10.001, 9.933, 23.26], [1.252, 2.036, 20.052], [3.002, 6.158, 21.872], [7.241, 5.544, 18.64], [4.746, 2.108, 20.038], [1.25, 7.271, 22.157], [9.863, 1.753, 15.231], [9.135, 9.648, 15.689], [8.754, 4.3, 16.116], [8.251, 8.64, 23.63], [8.25, 0.582, 23.688], [2.912, 8.394, 19.524], [4.704, 8.063, 13.932], [9.888, 5.105, 19.261], [10.002, 3.433, 21.679], [6.053, 3.489, 19.42], [-0.31, 8.982, 19.491], [5.96, 1.409, 16.567], [1.742, 9.981, 19.1], [4.752, 2.022, 22.158], [3.002, 8.685, 21.674], [1.25, 5.831, 23.684], [4.75, 5.831, 23.686], [1.777, 3.227, 16.615], [1.251, 2.022, 22.161], [8.252, 3.391, 23.634], [3.992, 0.851, 17.233], [2.754, 2.96, 18.172], [8.247, 5.831, 23.687], [6.499, 6.158, 21.871], [6.293, 8.095, 17.972], [6.504, 8.686, 21.673], [1.25, 8.64, 23.628], [6.503, 0.91, 21.871], [1.252, 0.581, 23.686], [3.076, 1.238, 19.2], [10.0, 4.685, 23.263], [9.766, 7.632, 17.998], [4.893, 7.495, 19.916], [3.019, 3.507, 15.081], [8.253, 2.023, 22.162], [9.998, 6.158, 21.873], [-0.087, 2.883, 17.536], [8.361, 2.299, 19.65], [1.997, 8.36, 13.179], [7.852, 3.523, 13.412], [1.599, 1.187, 16.116], [0.009, 10.698, 16.184], [6.577, 10.808, 18.261], [8.892, 8.559, 13.418], [8.356, 10.052, 19.77], [3.783, 10.511, 13.635], [10.004, 5.284, 15.539], [6.213, 2.954, 13.278], [1.027, 5.249, 16.439], [5.435, 9.98, 15.499], [5.56, 6.346, 18.564], [9.164, 2.788, 16.486], [2.921, 2.303, 12.804], [8.298, 0.824, 18.471], [7.43, 7.595, 15.374], [5.014, 6.197, 16.903], [5.188, 9.662, 13.942], [8.806, 6.382, 18.847]]}, "run_times": ["melt and quench of 2 cells with the learned potential PET-MAD, 64 runs (166 atoms): 2,776 to 7,722 s each on 4 vCPUs (AMD EPYC, Intel Xeon).", "r²SCAN relaxation, 128 runs (166 atoms): 108 to 814 s each on 16 vCPUs (AMD EPYC, Intel Xeon).", "HSE06 single point, 4 runs (166 atoms): 473 to 689 s each on 16 vCPUs (AMD EPYC)."]}